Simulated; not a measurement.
{"formula": "MgCl2", "space_group": "P-3m1", "property": "effective masses", "method": {"name": "r²SCAN+rVV10 without spin–orbit coupling or phonons, as the bare bands' conductivity masses, averaged over each edge's carriers at 300 K", "program": "The DFT code and BoltzTraP2 26.3.1", "known_error": "In our tests against HSE06 with spin–orbit coupling, r²SCAN's mean masses were 8% off for the electrons of 12 semiconductors and 13% off for the holes of nine, which were mostly too light."}, "notes": ["A carrier's mass is the harmonic mean over directions.", "The distance to the next band is the least at one k-point, among the states within 0.1 eV of the edge.", "The remaining notes are on the crystal's structure and ground state.", "The gap of a halide in r²SCAN+rVV10 is typically 25 to 35% too narrow, by our tests."], "structure": {"cell": {"a": 3.622, "c": 5.83}, "sites": [["Mg", "1a", 0, 0, 0], ["Cl", "2d", "1/3", "2/3", 0.2347]], "relaxed_in": "r²SCAN+rVV10", "starting_structure": "a measured one from the Crystallography Open Database"}, "values": {"electron_mass_mₑ": 0.38, "electron_masses_by_direction_mₑ": {"in the ab plane": 0.36, "along c": 0.45}, "electron_density_of_states_mass_mₑ": 0.38, "effective_density_of_conduction_states_at_300_K_per_cm3": 5.9e+18, "conduction_bottom_at": "Γ", "distance_to_the_next_conduction_band_eV": 1.33, "hole_mass_mₑ": 1.6, "hole_masses_by_direction_mₑ": {"in the ab plane": 5.2, "along c": 0.65}, "hole_density_of_states_mass_mₑ": 3.1, "effective_density_of_valence_states_at_300_K_per_cm3": 1.4e+20, "valence_top_at": "Γ", "distance_to_the_next_valence_band_eV": 0.22}, "ground_state": {"method": "r²SCAN+rVV10", "program": "dft", "energy_above_hull_meV_per_atom": 0, "magnetic_order": "none"}, "run_times": {"this_property": ["r²SCAN+rVV10 single point with band energies, 6 runs (3 atoms, 196 k-points): from 5 s (bands at 12 k-points) to 7 s (bands at 320 k-points) on 4 vCPUs (AMD EPYC), summing to 37 s.", "BoltzTraP2, band interpolation and Boltzmann transport (3 atoms, 4 bands, 342 irreducible k-points): 37 s on 4 vCPUs (AMD EPYC).", "Together these used 4.9 vCPU-minutes."]}}